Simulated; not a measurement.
{"subject": "Diffusion of one S adatom on W(110)", "series": ["Adatoms on W(110), in which the adatom changes", "S adatoms on metals' bcc (110) faces, in which the substrate's metal changes"], "substrate": "The cell has W₆₄ and one adatom, in 10.95 × 10.95 Å at 109°, and is 22.2 Å high. It was cut from the bcc crystal (a = 3.162 Å in r²SCAN+rVV10), with close-packed rows along x, and its lowest 32 atoms are held. The clean slab was relaxed in each semilocal method, also from one random shake, which found nothing lower by over 0.02 eV. No other reconstruction was tried, whatever the real face does.", "method": {"r²SCAN+rVV10": "Plane-wave PAW in the DFT code, with a cutoff of 450 eV (the middle of a smooth one), 3 × 3 k-points centred on Γ, Gaussian smearing of 0.15 eV extrapolated to zero, and a dipole correction. Sites and saddles were run without spin, unless a test of each found a lower magnetic state. Each site and saddle is converged to 0.03 eV/Å on DFT's own forces, and each saddle's DFT curvature along its path is negative or nearly zero, unless a doubt says otherwise. Forces had an SCF tolerance of 1e-6 eV an atom, which is looser than the default. Each energy had the default, and the program's search for lower electronic states.", "PBEsol": "Converged in the same way at its own lattice constant (-0.2%), with a cutoff of 420 eV. Its points began at r²SCAN+rVV10's, and it had no search of its own for other sites or paths.", "RPBE": "Converged in the same way at its own lattice constant (+1.1%), with a cutoff of 420 eV. Its points began at r²SCAN+rVV10's, and it had no search of its own for other sites or paths.", "search": "The learned potential PET-MAD-S v1.6.0, corrected to this case's 8 r²SCAN+rVV10 points, proposed the structures. From 6 unlike places it found 1 site and traced 2 paths between sites. Exchange with the surface's atoms isn't covered. Every energy here is DFT's, but which sites a saddle joins, and the stability of each point in other directions, rest on that corrected potential.", "left_out": "The energies have no zero-point or thermal part, and no spin–orbit coupling. The cell is neutral, and the surface has no defects but those named."}, "known_errors": ["Against 87 measured barriers on flat faces, mostly of metals, r²SCAN+rVV10's median error is 26% (0.08 eV), more often too high than too low, which misses our mark of 20%. Between cases that share an adatom or a substrate and differ by over 0.1 eV, it has the right order in 169 of 186 pairs, with a mean error of 47% of the mean difference. The measurements have errors too, and those of different laboratories sometimes differ severalfold. On the 67 that all three have, the median errors are 25% in r²SCAN+rVV10, 26% in PBEsol and 19% in RPBE.", "Against 26 measured adsorption energies of metal atoms, nearly all on metals, r²SCAN+rVV10's median error is 26% (0.53 eV; always guessing the measured median gives 15%), and it binds too strongly in 21. That misses our mark of 10%.", "A harder search from other starts, begun on another potential, was made for 24 random cases of this sort. It changed none of 31 barriers by over 0.03 eV, and 2 more had a value in only one of the searches. Rearranged structures are only met by chance, and it met one over 0.1 eV below the usual search's lowest in 1 of those cases. In one its lowest site was 1.6 eV (20%) higher.", "In 15 random cases on flat metals, two more layers with a finer k-mesh and more vacuum changed barriers by a mean of 0.01 eV (2% of their mean size) and at most 0.03 eV, and adsorption energies by a mean of 0.04 eV (1% or less of their mean size) and at most 0.14 eV. In 1 case the larger cell gave no barrier. In one more the two cells' lowest sites were unlike structures, 2.8 eV apart.", "In 11 random cases on flat metals, a wider cell changed barriers by a mean of 0.01 eV (3% of their mean size) and at most 0.07 eV, and adsorption energies by a mean of 0.04 eV (1% of their mean size) and at most 0.11 eV. In one more the two cells' lowest sites were unlike structures, 1.1 eV apart."], "meanings": "An adsorption energy is from the clean slab and the free atom, and is negative where the atom binds. A barrier for hopping is the highest saddle on the lowest route that was found from the adatom's lowest site to a copy of it, less that site's energy. A structure counts as rearranged, and not as a site, if an atom of the slab has left its place, or if the adatom lies over 2 Å below where it would touch the slab from above (by covalent radii).", "energies_eV": {"barrier for hopping, in the easiest direction": {"r²SCAN+rVV10": 0.745, "PBEsol": 0.697, "RPBE": 0.606}, "adsorption energy": {"r²SCAN+rVV10": -6.609, "PBEsol": -6.734, "RPBE": -5.829}}, "agreement_between_methods": ["The barrier for hopping spans 0.139 eV among these 3 methods, or 20% of their mean size.", "The adsorption energy spans 0.905 eV among these 3 methods, or 14% of their mean size.", "They agree on the sign of each energy that more than one of them gives."], "rates_per_second": {"about": "At 25, 100, 250 and 400 °C, for crossing one copy of that saddle from the site that its barrier counts from, by transition-state theory with no tunnelling or recrossing. Every method takes r²SCAN+rVV10's prefactors, which treat the adatom alone, on a held slab, as a quantum harmonic oscillator. The prefactors haven't been checked against measurements, and an error of 0.1 eV in a barrier changes a rate 49-fold at 25 °C and 5.6-fold at 400 °C.", "hopping, in the easiest direction": {"prefactor": "1.6e12, 1.6e12, 1.6e12, 1.6e12 (from vibrations of 1.6, 8.0 and 10.2 THz at the site, and 7.2 and 11.1 THz across the saddle)", "r²SCAN+rVV10": "4.1e-1, 1.4e2, 1.1e5, 4.3e6", "PBEsol": "2.7e0, 6.2e2, 3.1e5, 9.7e6", "RPBE": "9.2e1, 1.0e4, 2.3e6, 4.7e7", "fastest_over_slowest": "2.2e2, 75, 22, 11"}}, "routes_in_r²SCAN+rVV10": {"barrier for hopping, in the easiest direction": "Routes of this height span the whole plane. On the corrected potential one of them has 1 move, of 2.7 Å, and advances by (-2.7, 0.0) Å."}, "sites_and_saddles_in_r²SCAN+rVV10": {"lowest site": {"place": "a long bridge (the lattice's own site)", "nearest_neighbours_A": "2 W at 2.39, 2 W at 2.77", "height_over_the_clean_slab's_outermost_atom_A": 1.72, "most_displaced_atom_of_the_slab": "W, by 0.09 Å", "adatom's_Bader_charge_e": -0.91, "adatom's_Hirshfeld_moment_muB": 0.0, "change_in_the_work_function_eV": -0.02, "atoms_around_the_adatom_A": "S 0.00 0.00 0.00; W -0.97 -1.36 -1.70; W 0.96 1.37 -1.71; W 1.81 -1.28 -1.65; W -1.82 1.28 -1.65; W 0.00 0.00 -3.87"}, "saddle of the hop": {"energy_over_the_lowest_site_eV": 0.745, "place": "a short bridge", "nearest_neighbours_A": "2 W at 2.34", "height_over_the_clean_slab's_outermost_atom_A": 1.9, "most_displaced_atom_of_the_slab": "W, by 0.09 Å", "adatom's_Bader_charge_e": -0.82, "adatom's_Hirshfeld_moment_muB": 0.0, "change_in_the_work_function_eV": 0.02, "adatom's_rough_share_of_the_motion_along_the_path": 0.94, "atoms_around_the_adatom_A": "S 0.00 0.00 0.00; W -0.48 1.36 -1.85; W 0.49 -1.36 -1.85; W -2.30 -1.28 -1.88; W 2.30 1.28 -1.88; W -3.21 1.30 -1.90; W 3.21 -1.30 -1.90"}}, "clean_surface": {"work_function_eV": {"r²SCAN+rVV10": 4.98, "PBEsol": 4.91, "RPBE": 4.67}, "top_layer's_d_band_centre_from_the_Fermi_level_eV": {"r²SCAN+rVV10": {"W": 0.0}}}, "free_atom": {"moment_muB": {"r²SCAN+rVV10": 2.0, "PBEsol": 2.0, "RPBE": 2.0}}, "run_times": ["r²SCAN+rVV10 relaxation of a bulk metal in the DFT code (1 atoms): 9 s on 8 vCPUs (AMD EPYC).", "r²SCAN+rVV10 relaxation of a clean slab (64 atoms): 432 s on 16 vCPUs (AMD EPYC).", "search for sites and paths on the learned potential PET-MAD-S v1.6.0 (65 atoms): 89 s on 8 vCPUs (AMD EPYC).", "r²SCAN+rVV10 single points that steer the search in the DFT code (65 atoms): 157 s on 16 vCPUs (AMD EPYC 9755).", "search for sites and paths on the learned potential PET-MAD-S v1.6.0, corrected to the DFT points so far, 2 runs (65 atoms): 96 to 142 s each on 8 vCPUs (AMD EPYC, Intel Xeon).", "r²SCAN+rVV10 points that settle a minimum, and its search for lower states, in the DFT code (65 atoms): 404 s on 16 vCPUs (AMD EPYC).", "r²SCAN+rVV10 points that settle a saddle, and its search for lower states, in the DFT code (65 atoms): 594 s on 16 vCPUs (AMD EPYC).", "r²SCAN+rVV10 single point of a clean slab, with the search for lower states, in the DFT code (64 atoms): 322 s on 16 vCPUs (AMD EPYC).", "r²SCAN+rVV10 states of a free atom in the DFT code (1 atoms): 236 s on 8 vCPUs (AMD EPYC).", "r²SCAN+rVV10 single points for the adatom's vibrations in the DFT code, 2 runs (65 atoms): 173 to 243 s each on 16 vCPUs (AMD EPYC, Intel Xeon 6975P-C).", "PBEsol relaxation of a bulk metal in the DFT code (1 atoms): 8 s on 8 vCPUs (AMD EPYC).", "PBEsol relaxation of a clean slab, 2 runs (64 atoms): 22 to 196 s each on 16 vCPUs (AMD EPYC).", "PBEsol single point of a clean slab, with the search for lower states, in the DFT code (64 atoms): 198 s on 16 vCPUs (AMD EPYC).", "PBEsol states of a free atom in the DFT code (1 atoms): 37 s on 8 vCPUs (AMD EPYC).", "PBEsol points that settle a minimum, and its search for lower states, in the DFT code (65 atoms): 764 s on 16 vCPUs (Intel Xeon).", "PBEsol points that settle a saddle, and its search for lower states, in the DFT code (65 atoms): 326 s on 16 vCPUs (AMD EPYC).", "RPBE relaxation of a bulk metal in the DFT code (1 atoms): 7 s on 8 vCPUs (AMD EPYC).", "RPBE relaxation of a clean slab, 2 runs (64 atoms): 18 to 209 s each on 16 vCPUs (AMD EPYC).", "RPBE single point of a clean slab, with the search for lower states, in the DFT code (64 atoms): 231 s on 16 vCPUs (AMD EPYC).", "RPBE states of a free atom in the DFT code (1 atoms): 31 s on 8 vCPUs (AMD EPYC).", "RPBE points that settle a minimum, and its search for lower states, in the DFT code (65 atoms): 251 s on 16 vCPUs (Intel Xeon).", "RPBE points that settle a saddle, and its search for lower states, in the DFT code (65 atoms): 329 s on 16 vCPUs (AMD EPYC)."]}